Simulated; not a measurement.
{"formula": "AgZn2Cl5", "space_group": "Cmcm", "property": "effective masses", "method": {"name": "r²SCAN+rVV10 without spin–orbit coupling or phonons, as the bare bands' conductivity masses, averaged over each edge's carriers at 300 K", "program": "The DFT code and BoltzTraP2 26.3.1", "known_error": "We have no test on bands as narrow as its holes', whose masses depend strongly on the functional, and whose real carriers often hop as small polarons, while in our tests the electrons' masses of 12 semiconductors were 8% off HSE06's."}, "notes": ["The layers lie in the ab plane.", "A carrier's mass is the harmonic mean over directions.", "The distance to the next band is the least at one k-point, among the states within 0.1 eV of the edge.", "Coordinates of k are in the reciprocal axes of the conventional cell.", "The remaining notes are on the crystal's structure and ground state.", "r²SCAN+rVV10 puts Cu's and Ag's filled d levels too high, so such a compound's gap is typically 1 to 2 eV too narrow, and can close."], "caution": "Some of these results are doubtful; see the notes after them.", "structure": {"cell": {"a": 3.645, "b": 12.91, "c": 17.449}, "sites": [["Ag", "4c", 0, -0.0066, 0.25], ["Zn", "8f", 0, 0.2511, 0.1258], ["Cl", "4c", 0, 0.3291, 0.25], ["Cl", "8f", 0, 0.0815, 0.1242], ["Cl", "8f", 0, 0.1726, 0.5724]], "relaxed_in": "r²SCAN+rVV10", "starting_structure": "a calculated one from the Alexandria database"}, "values": {"electron_mass_mₑ": 0.45, "electron_masses_by_direction_mₑ": {"along b": 0.43, "along c": 0.44, "along a": 0.5}, "electron_mass_within_layers_mₑ": 0.46, "electron_density_of_states_mass_mₑ": 0.45, "effective_density_of_conduction_states_at_300_K_per_cm3": 7.5e+18, "conduction_bottom_at": "Γ", "distance_to_the_next_conduction_band_eV": 0.35, "hole_mass_mₑ": 9.9, "hole_masses_by_direction_mₑ": {"along a": 8.4, "along b": 8.6, "along c": 15}, "hole_mass_within_layers_mₑ": 8.5, "hole_density_of_states_mass_mₑ": 17, "effective_density_of_valence_states_at_300_K_per_cm3": 1.8e+21, "valence_top_at": "near k = (0.42, 0, 0)", "distance_to_the_next_valence_band_eV": 0.0}, "ground_state": {"method": "r²SCAN+rVV10", "program": "dft", "energy_above_hull_meV_per_atom": 70, "magnetic_order": "none"}, "notes_on_the_results": {"notes": ["HSE06 puts the valence top at zone-boundary point k = (0, 1, 0), so the holes' masses may differ from these."]}, "run_times": {"this_property": ["r²SCAN+rVV10 single point with band energies, 6 runs (16 atoms, 40 k-points): from 10 s (bands at 44 k-points) to 42 s (bands at 320 k-points) on 16 vCPUs (Intel Xeon), summing to 2.4 min.", "r²SCAN+rVV10 single point with band energies (16 atoms, 40 k-points, bands at 1 k-point): 17 s on 4 vCPUs (Intel Xeon).", "BoltzTraP2, band interpolation and Boltzmann transport (16 atoms, 10 bands, 517 irreducible k-points): 17 s on 4 vCPUs (AMD EPYC).", "Together these used 40 vCPU-minutes."]}}